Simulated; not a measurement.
{"formula": "ScRuP", "space_group": "Pnma", "property": "plasma frequency and Fermi velocity", "method": {"name": "r²SCAN", "program": "The DFT code and BoltzTraP2 26.3.1", "known_error": "In our tests on 28 metals, its plasma frequencies missed the measured ones by 13% in the median and were mostly too high, most of all in the magnets Fe and FeSn, at 1.7 and 2.6 times the measured."}, "notes": ["BoltzTraP2 interpolated the bands from 200 irreducible k-points. The sums over the Fermi surface are at 300 K, without spin–orbit coupling. The plasma frequency is Drude's, unscreened. All electrons are taken to have one mean free path λ, which isn't calculated. Correlations that make electrons heavier are left out."], "values": {"plasma_frequency_eV": 2.3, "rms_fermi_velocity_1e5_m_per_s": 3.01, "resistivity_times_mean_free_path_1e-16_ohm_m2": 28.6, "lowest_plasma_frequency_eV": 2.04, "highest_plasma_frequency_eV": 2.59, "resistivity_times_mean_free_path_along_best_axis_1e-16_ohm_m2": 23.1, "resistivity_times_mean_free_path_along_worst_axis_1e-16_ohm_m2": 37.1}, "structure": {"cell": {"a": 6.358, "b": 3.913, "c": 7.255}, "sites": [["Sc", "4c", 0.0192, 0.25, 0.1826], ["Ru", "4c", 0.1532, 0.25, 0.5617], ["P", "4c", 0.2831, 0.25, 0.8779]], "relaxed_in": "r²SCAN", "starting_structure": "a calculated one from the Open Quantum Materials Database"}, "ground_state": {"method": "r²SCAN", "program": "dft", "energy_above_hull_meV_per_atom": 57, "magnetic_order": "none"}, "notes_on_the_results": {"notes": ["The plasma frequency is 2.59 eV along b, 2.24 along a and 2.04 along c, with a root mean square of 2.30. On their own k-mesh, these sums have 0.34 states per eV and atom at the Fermi level.", "The resistivity times λ is 23.1 × 10⁻¹⁶ Ω m² along b, 28.9 along a and 37.1 along c, with a harmonic mean of 28.6.", "The remaining notes are on the crystal's structure and ground state.", "The crystal lies 57 meV per atom above another structure of this formula, one from the Materials Project in space group P-62m."]}, "run_times": {"this_property": ["r²SCAN single point with band energies, 3 runs (12 atoms, 240 k-points): from 10 s (bands at 200 k-points) to 19 s (bands at 320 k-points) on 16 vCPUs (Intel Xeon), summing to 42 s.", "BoltzTraP2, band interpolation and Boltzmann transport, 2 runs (12 atoms, 6 bands): 3 s (84 irreducible k-points) and 4 s (200 irreducible k-points) on 4 vCPUs (AMD EPYC).", "Together these used 12 vCPU-minutes."]}}